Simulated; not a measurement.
{"formula": "KNiPaTe3", "space_group": "P2_1/m", "property": "Bader charges", "method": {"name": "r²SCAN+rVV10, with Bader's analysis of the density", "program": "our DFT code", "known_error": "In our tests on over 100 crystals, our DFT code's and VASP's mean charges of an element differed by 0.01 e in the median, and by about 0.3 e at most, in perchlorates, where our DFT code's match a calculation with all the electrons."}, "notes": ["Sites are numbered by element in the order of the structure's list, and are given only where an element's atoms differ by 0.05 e or more.", "A Bader charge is not an oxidation state: in a salt it's usually smaller, and in an alloy it also counts how the atoms share the space.", "Our own script averages the atoms' charges, and gives any maximum of the density on a bond between two like atoms of a non-metal or metalloid to those atoms.", "Electrons between the atoms, as in an electride, count as an atom's unless the density has a maximum there.", "The values leave out spin–orbit coupling.", "The remaining notes are on the crystal's structure and ground state.", "Few compounds of Pa have been made, so a missing competing phase is likelier than usual.", "A partly filled 5f shell has several states in r²SCAN, and a calculation can end in one that is up to 0.1 eV per atom above the lowest, with another gap and another ranking of the magnetic orders. In our tests, r²SCAN's volumes for metals with moments on uranium, plutonium or americium ran from 6% too small to 15% too large.", "The ground state's moments on protactinium are the spins alone, without the orbital moments that spin–orbit coupling brings. The real moments on protactinium, and their order, may be quite different, and in many such metals they vanish.", "DFT can miss strong correlation in the 5f bands of protactinium, so the real states at the Fermi level may be quite different."], "caution": "The crystal's structure or ground state is in some doubt; see the notes after the results.", "values": {"mean_charges_e": {"K": 0.8, "Ni": -0.08, "Pa": 1.8, "Te": -0.84}, "charges_of_unlike_sites_e": {"Te1": -0.83, "Te2": -1.03, "Te3": -0.66}, "mean_basin_volumes_Å3": {"K": 22.1, "Ni": 15.5, "Pa": 21.8, "Te": 41.7}}, "structure": {"cell": {"a": 9.59, "b": 4.145, "c": 10.261, "beta": 111.69}, "sites": [["K", "2e", 0.2256, 0.25, 0.2641], ["Ni", "2e", 0.1104, 0.25, 0.6362], ["Pa", "2e", 0.7028, 0.25, 0.1715], ["Te", "2e", 0.0894, 0.25, 0.8744], ["Te", "2e", 0.5433, 0.25, 0.8427], ["Te", "2e", 0.8165, 0.25, 0.4778]], "relaxed_in": "r²SCAN+rVV10", "starting_structure": "a calculated one from the Alexandria database"}, "ground_state": {"method": "r²SCAN+rVV10", "program": "our DFT code", "energy_above_hull_meV_per_atom": 60, "magnetic_order": "ferrimagnetic", "kind_of_order_is_decided_in_this_method": false}, "notes_on_the_results": {"notes": ["The basins leave out 3% of the cell, where the density is under 0.001 electrons per bohr³.", "The remaining notes are on the crystal's structure and ground state.", "DFT often gives a metal weak moments that the real one lacks, so this one's may not be real.", "Spin–orbit coupling takes the ground state's density of states at the Fermi level from 0.33 to 0.49 per eV per atom.", "Spin–orbit coupling takes the ground state's largest spin moment from 0.32 to 0.20 μB."]}, "run_times": {"this_property": ["Our DFT code, r²SCAN+rVV10 single point with Bader charges (12 atoms, 288 k-points, spin-polarised): 2.4 min on 16 vCPUs (AMD EPYC)."]}}